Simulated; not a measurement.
{"series": "addition to dangling bonds, as the site changes (reaction: GeH₂(g) → GeH₂*; crystal: Si; face: (001)-2×1; cover of the other sites: none; site's atoms: Ge and Ge)", "what_changes": "the site", "about": "These values are gathered from the members' own records, and the series may have further members that aren't given here. A pair of members is compared in the methods that have both. The methods disagree on it if two put it in opposite orders, each by more than any stated margin, and it's otherwise too close to tell if one is within that margin. Signs are counted likewise. A percentage is null where the mean size is within the margin. Agreement between methods doesn't show that they're right.", "quantities": [{"quantity": "the largest rise on the whole way from the reactants to the products, any desorption included, in eV", "methods_and_checks": ["Plane-wave PAW DFT on slabs in the DFT code, with no zero-point terms. A learned potential proposed the structures, r²SCAN+rVV10 converged them, and any other method is a single point on those. This sort of step missed our check against measurements. Against the measured activation energy of acetylene's sticking on Si(001), with zero-point terms added and the lowest of our mechanisms, r²SCAN+rVV10 was 0.50 eV too low (311% of its size). On the same structures the error was 0.48 eV (302%) in HSE06-D3(BJ), 0.41 eV (255%) in rev-vdW-DF2, 0.01 eV (6%) in RPBE. An apparent activation energy of sticking is only a rough measure of the saddle's energy from the gas. RPBE has no dispersion term, so can put a state that dispersion binds, as it does a large adsorbed molecule, far too high. The methods' agreement is therefore also counted without it."], "members": [{"member": "at neighbouring atoms of two dimers in one row (bare Ge and bare Ge)", "note": "No saddle was found. Its own record lists a doubt.", "r²SCAN+rVV10": 0.0}, {"member": "at the two atoms of one dimer (bare Ge and bare Ge)", "note": "No saddle was found.", "r²SCAN+rVV10": 0.0}]}, {"quantity": "the reaction energy, in eV", "methods_and_checks": ["Plane-wave PAW DFT on slabs in the DFT code, with no zero-point terms. A learned potential proposed the structures, r²SCAN+rVV10 converged them, and any other method is a single point on those. This sort of step missed our check against measurements. Against the measured activation energy of acetylene's sticking on Si(001), with zero-point terms added and the lowest of our mechanisms, r²SCAN+rVV10 was 0.50 eV too low (311% of its size). On the same structures the error was 0.48 eV (302%) in HSE06-D3(BJ), 0.41 eV (255%) in rev-vdW-DF2, 0.01 eV (6%) in RPBE. An apparent activation energy of sticking is only a rough measure of the saddle's energy from the gas. RPBE has no dispersion term, so can put a state that dispersion binds, as it does a large adsorbed molecule, far too high. The methods' agreement is therefore also counted without it."], "members": [{"member": "at neighbouring atoms of two dimers in one row (bare Ge and bare Ge)", "note": "Its own record lists a doubt.", "r²SCAN+rVV10": -2.72, "HSE06-D3(BJ)": -2.65, "rev-vdW-DF2": -2.09, "RPBE": -1.66}, {"member": "at the two atoms of one dimer (bare Ge and bare Ge)", "r²SCAN+rVV10": -2.65, "HSE06-D3(BJ)": -2.58, "rev-vdW-DF2": -2.15, "RPBE": -1.73}], "agreement": {"margin": 0.03, "all methods but RPBE": {"on_each_member's_sign": {"agree": 2, "disagree": 0}, "on_each_pair's_order": {"agree": 0, "disagree": 1}}, "all methods": {"on_each_member's_sign": {"agree": 2, "disagree": 0}, "on_each_pair's_order": {"agree": 0, "disagree": 1}}, "HSE06-D3(BJ) against r²SCAN+rVV10": {"on_each_member's_sign": {"agree": 2, "disagree": 0}, "on_each_pair's_order": {"agree": 1, "disagree": 0}, "mean_difference": 0.07, "mean_absolute_difference_as_percent_of_the_mean_size": 2.6, "mean_absolute_difference_in_changes_between_members_as_percent_of_their_mean_size": 0.0}, "rev-vdW-DF2 against r²SCAN+rVV10": {"on_each_member's_sign": {"agree": 2, "disagree": 0}, "on_each_pair's_order": {"agree": 0, "disagree": 1}, "mean_difference": 0.565, "mean_absolute_difference_as_percent_of_the_mean_size": 21.0, "mean_absolute_difference_in_changes_between_members_as_percent_of_their_mean_size": 185.7}, "RPBE against r²SCAN+rVV10": {"on_each_member's_sign": {"agree": 2, "disagree": 0}, "on_each_pair's_order": {"agree": 0, "disagree": 1}, "mean_difference": 0.99, "mean_absolute_difference_as_percent_of_the_mean_size": 36.9, "mean_absolute_difference_in_changes_between_members_as_percent_of_their_mean_size": 200.0}}}]}